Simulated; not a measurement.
{"formula": "Ti2CrIr", "space_group": "P4/mmm", "property": "Bader charges", "method": {"name": "r²SCAN, with Bader's analysis of the density", "program": "our DFT code", "known_error": "In our tests on over 100 crystals, our DFT code's and VASP's mean charges of an element differed by 0.01 e in the median, and by about 0.3 e at most, in perchlorates, where our DFT code's match a calculation with all the electrons."}, "notes": ["A Bader charge is not an oxidation state: in a salt it's usually smaller, and in an alloy it also counts how the atoms share the space.", "Our own script averages the atoms' charges, and gives any maximum of the density on a bond between two like atoms of a non-metal or metalloid to those atoms.", "Electrons between the atoms, as in an electride, count as an atom's unless the density has a maximum there.", "The values leave out spin–orbit coupling.", "The remaining notes are on the crystal's structure and ground state.", "r²SCAN puts the magnetic metals Cr, Fe and Co too low in energy beside many of their compounds, so one that has been made can seem unstable, most of all where that element is among its competing phases.", "r²SCAN can give a metal moments that are too large, or that the real one lacks, and can choose the wrong order."], "caution": "The crystal's structure or ground state is in some doubt; see the notes after the results.", "structure": {"cell": {"a": 3.044, "c": 6.216}, "sites": [["Ti", "2g", 0, 0, 0.2422], ["Cr", "1c", 0.5, 0.5, 0], ["Ir", "1d", 0.5, 0.5, 0.5]], "relaxed_in": "r²SCAN", "starting_structure": "a calculated one from the Open Quantum Materials Database"}, "values": {"mean_charges_e": {"Ti": 1.27, "Cr": -0.78, "Ir": -1.75}, "mean_basin_volumes_Å3": {"Ti": 9.8, "Cr": 16.2, "Ir": 21.8}}, "ground_state": {"method": "r²SCAN", "program": "our DFT code", "energy_above_hull_meV_per_atom": 33, "magnetic_order": "ferromagnetic", "kind_of_order_is_decided_in_this_method": false}, "notes_on_the_results": {"notes": ["The remaining notes are on the crystal's structure and ground state.", "Another structure of this formula, one from the Materials Project in space group Fm-3m, lies 26 meV per atom below the crystal.", "The magnetic order is undecided, since the lowest states are too close to rank with confidence."]}, "run_times": {"this_property": ["Our DFT code, r²SCAN single point with Bader charges (4 atoms, 3,872 k-points, spin-polarised): 2.2 min on 4 vCPUs (Intel Xeon)."]}}